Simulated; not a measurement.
{"formula": "KHBr3", "space_group": "P2_1/c", "property": "spin–orbit splittings at the band edges", "method": {"name": "r²SCAN with spin–orbit coupling", "program": "dft", "known_error": "In our tests on 11 semiconductors with no atom heavier than tellurium, r²SCAN's split-off energies were typically 5% under the measured ones (in Carrier and Wei, arXiv:cond-mat/0403409), while its gaps are usually too narrow, and its spin splittings have had only one test against measurement (Sakano et al., arXiv:1205.3005)."}, "notes": ["The bands, and so the gap, were made self-consistent with spin–orbit coupling, with no atom moved."], "caution": "The crystal's structure or ground state is in some doubt; see the notes after the results.", "values": {"r²SCAN_gap_without_the_coupling_eV": 0.05, "r²SCAN_gap_with_the_coupling_eV": 0.0}, "structure": {"cell": {"a": 8.562, "b": 6.327, "c": 11.477, "beta": 110.44}, "sites": [["K", "4e", 0.2382, 0.2033, 0.33], ["H", "4e", 0.2898, 0.5551, 0.1222], ["Br", "4e", 0.1325, 0.7243, 0.6054], ["Br", "4e", 0.1474, 0.7143, 0.3597], ["Br", "4e", 0.4192, 0.1239, 0.636]], "relaxed_in": "r²SCAN+rVV10", "starting_structure": "a calculated one from the Alexandria database"}, "ground_state": {"method": "r²SCAN+rVV10", "program": "dft", "energy_above_hull_meV_per_atom": 64, "magnetic_order": "none"}, "notes_on_the_results": {"notes": ["With the coupling any gap is under 0.05 eV in this functional, so there are no band edges to tell of.", "HSE06 with the coupling keeps a gap, of 0.06 eV.", "The remaining notes are on the crystal's structure and ground state.", "In r²SCAN+rVV10, a gap as narrow as this crystal's is often half the real one, or less."]}, "run_times": {"this_property": ["r²SCAN single point (20 atoms, 18 k-points): 12 s on 4 vCPUs (Intel Xeon).", "r²SCAN single point (20 atoms, 168 k-points): 7 s on 16 vCPUs (AMD EPYC).", "r²SCAN single point with band energies, 6 runs (20 atoms, 96 k-points): from 7 s (bands at 38 k-points) to 26 s (bands at 129 k-points) on 16 vCPUs, summing to 95 s.", "r²SCAN+SOC single point with band energies (20 atoms, 50 k-points, with a search for the band edges over many further k-points): 1.8 min on 16 vCPUs (AMD EPYC).", "Together these used 57 vCPU-minutes."]}}